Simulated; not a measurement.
{"formula": "FePtSbO6", "space_group": "P-31c", "property": "surface energy and band edges", "of": {"face": "(1 0 -1 2)", "termination": "2 O, with 2 O at 0.47 Å and PtSb at 0.74 Å beneath it as cut"}, "method": {"name": "r²SCAN+U (U = 2.5 eV on Fe) on a slab, with HSE06 for the band edges that are marked so", "program": "dft", "known_error": "Magnets with a gap are untested, and on ten faces of other crystals ionisation energies were on average 0.8 eV too low in r²SCAN and 0.4 eV off in HSE06, and up to 1.7 and 1.1 too low. No slab in those tests had a U."}, "notes": ["The slab was started in the crystal's magnetic order, and no other was tried at the face.", "The band edges are the crystal's own, and leave out the face's states in the gap.", "The moments are sizes, for each element's outermost atoms, however deep those lie. Each is within a sphere whose radius is about 0.4 of its atom's shortest bond, so a change in that bond at the face changes the value by that alone.", "The cut breaks 6.3 Fe–O (2.06 Å), 3.1 Pt–O (2.01 Å) and 3.1 Sb–O (1.99 Å) bonds per nm², for the two new faces together.", "With a U, the d or f electrons at a face may have several states, and no other was sought.", "The slab is bare and stoichiometric. A learned potential (PET-OMat) chose its cut and starting positions, from which r²SCAN+U relaxed it, with its middle held. A reconstruction may have been missed.", "The values leave out spin–orbit coupling.", "The remaining notes are on the crystal's structure and ground state.", "In our tests on oxides, the gap in r²SCAN with a U missed measured ones by 0.5 eV on average, and was about as often too wide as too narrow.", "r²SCAN+U can choose the wrong magnetic order, or give one to a crystal that really has none."], "values": {"surface_energy_J_per_m2": 1.22, "ionisation_energy_eV": 7.07, "electron_affinity_eV": 5.51, "ionisation_energy_hse06_eV": 7.95, "electron_affinity_hse06_eV": 5.26, "gap_at_face_eV": 0.69, "filled_surface_states_above_valence_top_eV": 0.43, "empty_surface_states_below_conduction_bottom_eV": 0.45, "tensile_surface_stress_averaged_over_directions_N_per_m": 1.5, "outer_atoms_move_out_from_slab_middle_A": {"O": 0.02}, "moment_within_spheres_of_topmost_atoms_μB": {"Fe": 3.79}, "their_moment_within_spheres_in_the_crystal_μB": {"Fe": 4.06}}, "structure": {"cell": {"a": 5.134, "c": 8.672}, "sites": [["Fe", "2b", 0, 0, 0], ["Pt", "2c", "1/3", "2/3", 0.25], ["Sb", "2d", "2/3", "1/3", 0.25], ["O", "12i", 0.0025, 0.3404, 0.6277]], "relaxed_in": "r²SCAN+U (U = 2.5 eV on Fe)", "starting_structure": "a calculated one from the Alexandria database", "slab": {"atoms": 108, "thickness_A": 18.6, "surface_cell": {"a": 5.13, "b": 12.42, "gamma": 90.0}}}, "ground_state": {"method": "r²SCAN+U", "program": "dft", "energy_above_hull_meV_per_atom": 64, "magnetic_order": "antiferromagnetic"}, "run_times": {"this_property": ["The learned potential PET-OMat, first guess at the structure, which DFT may not use (18 atoms): 8 s on 4 vCPUs (Intel Xeon).", "The learned potential PET-OMat, screening and relaxations of candidate slabs, 4 runs: from 83 s (at most 96 atoms, 1 face) to 6.5 min (at most 96 atoms, 11 faces) on 16 vCPUs, summing to 13 min.", "r²SCAN+U relaxation in a fixed cell, 9 runs (spin-polarised, cell with vacuum): from 61 s (54 atoms, 8 k-points, 7 steps) to 13 min (72 atoms, 40 k-points, 14 steps) on 16 vCPUs, summing to 38 min.", "r²SCAN+U single point, 15 runs (spin-polarised): from 27 s (18 atoms, 198 k-points) to 11 min (108 atoms, 77 k-points, cell with vacuum) on 16 vCPUs, summing to 39 min.", "r²SCAN+U single point with band energies, 4 runs (spin-polarised, cell with vacuum): from 3.8 min (90 atoms, 24 k-points, bands at 29 k-points) to 11 min (108 atoms, 77 k-points, bands at 29 k-points) on 16 vCPUs (AMD EPYC), summing to 25 min.", "r²SCAN+U single point with band energies (18 atoms, 48 k-points, bands at 1 k-point, spin-polarised): 13 s on 4 vCPUs (AMD EPYC).", "HSE06 single point with band energies (18 atoms, 48 k-points, bands at 2 k-points, spin-polarised): 49 s on 16 vCPUs (AMD EPYC).", "HSE06 single point, 4 runs (spin-polarised, cell with vacuum): from 4.6 min (54 atoms, 8 k-points) to 23 min (72 atoms, 12 k-points) on 16 vCPUs, summing to 46 min.", "Together these used 43 vCPU-hours.", "These runs were for 4 cuts of its faces together."]}}